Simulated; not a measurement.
{"material": "amorphous SiO₂/largely crystalline HfO₂ with an oxide layer of 50% B and 50% P", "family": "dipole layers between amorphous silica and largely crystalline hafnia", "design": {"dopant": "P", "codopant": "B", "share": 50}, "added_cations_1e14_per_cm2": {"B": 3.63, "P": 3.63}, "method": "Learned potentials made this structure. NEP89 quenched the two films, and PET-MAD relaxed them, and then, with every mass set to 25 u, melted the middle of the stack at 5000 K, held it at 3200 K for 4.5 ps, cooled it to 1400 K in 9 ps and then to 100 K, and relaxed it. r²SCAN at 500 eV (PAW, Γ point, dipole correction) then relaxed it for up to 12 steps, towards 0.12 eV/Å. Atoms tagged 0 stayed where the potentials put them, and those tagged 2 moved as one body. The undoped stacks' and crystalline oxides' values were calculated beforehand in the DFT code, with the same PAW files. A threshold shift is the vacuum step of a blank, which is the same stack with a layer of HfO₂, less this stack's. In trials with P alone, no chain of bonds joined the silica to the hafnia in 3 of 16 cells. The shift of such a cell is that of two separate faces with the oxide between them, and not of a bonded gate stack.", "check_against_measurements": "This method missed its check: for six elements, differences between mean shifts were 0.32 V off, where 0.25 was allowed and predicting no change gives 0.44. That supports a large change's direction, and not its size. The other quantities are unchecked. No measured shift was compared for B. No measured shift was compared for P.", "limits": "There is no silicon channel, gate metal or fixed charge, and the layer was put at the interface by hand. The potentials have no explicit long-range electrostatics. PET-MAD's energies favour large dipoles more than r²SCAN's do, so it probably exaggerates differences between layers. The slab's free faces can set its gap. The melt's height is fixed by an assumed volume for each oxide, which the added thickness mostly repeats.", "note": "This is one small glass. Its step scatters from glass to glass by 0.6 to 1.2 V, depending on the layer, so only the mean of many is a prediction. A state's shares are as the DFT code divides it among the atoms, and another division would give other shares.", "zero_of_the_shifts": "The blank only adds HfO₂ to HfO₂, which should shift nothing, yet its vacuum step lies 0.26 ± 0.05 V from that of the stack with no layer, for an unknown cause. So the zero of these shifts is unsure by about that much, and those from the blank were mostly more negative than the measured ones.", "threshold_shift_of_all_cells_V": {"mean": -0.343, "standard_error": 0.113, "cells": 126, "mean_from_the_stack_with_no_layer": -0.078}, "r2SCAN": {"vacuum_step_hafnia_less_silica_eV": -2.111, "slab_gap_eV": 2.928, "highest_filled_state_shares": {"Si": 0.07, "O": 0.93, "Hf": 0.0, "B": 0.0, "P": 0.0}, "lowest_empty_state_shares": {"Si": 0.0, "O": 0.39, "Hf": 0.61, "B": 0.0, "P": 0.0}, "threshold_shift_V": 0.019, "largest_force_left_eV_per_angstrom": 0.107, "dopants": {"B": {"effective_coordination_number": 3.23, "oxygen_bond_angstrom": 1.4, "share_of_its_oxygens_on_Si": 0.36, "share_of_its_oxygens_on_Hf": 0.55}, "P": {"effective_coordination_number": 3.88, "oxygen_bond_angstrom": 1.537, "share_of_its_oxygens_on_Si": 0.12, "share_of_its_oxygens_on_Hf": 0.81}}, "Si_O_Si_bridges": 44, "oxygens_on_one_Si": 8, "O_O_bonds": 0}, "structure_from_the_learned_potentials": {"cell_angstrom": [10.5, 10.5, 30.0], "elements": "Si O Si Si Si O O O O Si O O Si O O O O O Si O O Si O O Si Si O Si O Si O O O O Si O O Si O Si O O O Si Si O Si Si Si O Si O O O Si O O O O O O O O Si O O O O O Si O O O Hf Hf Hf Hf Hf Hf O Hf O Hf O O O O O Hf Hf O O O O Hf O O O Hf O O O O O Hf O O O O Hf Hf Hf Hf O O O O O O O O Hf O Hf O O O Hf O O O O Hf O O O O Hf O Hf O O Hf O O O B O O O O O B O B P O O P O P O O B O O P O", "tags": "111101100011101111100011001001100010010001111001001111000110010000110111121221211111212122211222211112121211212212112211112112211122112222221222111111111111111111111111", "positions_angstrom": [[9.62, 8.295, 12.104], [9.674, 9.888, 11.856], [5.343, 4.786, 12.18], [2.694, 7.953, 9.579], [8.864, 7.868, 6.655], [9.621, 1.942, 12.125], [2.326, 5.528, 11.567], [5.533, 2.681, 6.993], [7.373, 4.471, 6.353], [2.384, 2.802, 9.208], [3.36, 9.383, 9.261], [9.312, 4.061, 10.63], [4.975, 2.377, 13.968], [10.433, 10.126, 8.883], [8.378, 7.743, 13.01], [8.632, 1.159, 10.032], [9.47, 7.643, 10.616], [3.254, 1.601, 9.955], [8.116, 7.516, 9.717], [9.747, 3.645, 5.704], [7.304, 3.575, 8.797], [9.928, 2.061, 6.084], [5.566, 3.231, 12.662], [0.46, 8.048, 12.94], [4.35, 5.27, 9.112], [6.373, 3.944, 7.503], [2.2, 8.222, 11.074], [0.784, 9.171, 7.871], [3.167, 4.187, 8.993], [2.737, 5.906, 13.004], [3.578, 1.654, 13.442], [6.188, 0.344, 5.974], [8.029, 0.079, 7.819], [1.421, 7.861, 8.557], [10.438, 3.144, 11.353], [2.064, 2.247, 7.745], [4.922, 0.519, 8.326], [6.336, 9.56, 11.404], [10.311, 8.581, 6.734], [8.949, 4.845, 6.485], [3.718, 6.763, 9.192], [2.88, 7.484, 13.48], [9.381, 8.276, 17.539], [8.48, 4.585, 9.353], [4.091, 0.246, 9.654], [1.906, 10.106, 7.188], [2.13, 1.106, 6.612], [8.788, 0.683, 11.568], [5.07, 1.144, 6.826], [5.334, 5.141, 7.844], [6.85, 7.252, 13.124], [6.642, 5.75, 12.556], [5.044, 10.377, 10.916], [7.714, 5.948, 9.813], [7.746, 10.481, 6.213], [3.649, 1.097, 6.028], [9.071, 6.394, 5.98], [5.072, 4.943, 10.589], [5.894, 1.123, 14.531], [9.815, 1.931, 7.713], [0.899, 1.515, 5.613], [5.926, 8.43, 12.507], [9.45, 4.824, 8.042], [9.256, 0.728, 8.652], [8.181, 7.773, 8.14], [7.981, 8.925, 5.774], [4.293, 5.37, 13.346], [7.303, 0.219, 12.037], [8.751, 1.072, 5.496], [1.991, 8.536, 12.632], [7.074, 8.646, 10.268], [1.065, 2.881, 10.212], [3.43, 6.157, 18.842], [7.084, 9.174, 24.074], [5.545, 5.303, 15.731], [8.834, 6.59, 22.976], [5.332, 1.338, 22.973], [3.787, 4.871, 20.439], [5.332, 6.588, 22.977], [2.259, 10.134, 12.926], [7.313, 4.196, 20.488], [0.072, 6.764, 18.972], [7.125, 10.468, 20.312], [5.321, 3.699, 20.497], [1.831, 10.469, 24.444], [7.885, 5.159, 18.786], [0.087, 5.182, 22.496], [1.779, 6.42, 20.892], [0.083, 9.177, 24.075], [1.832, 6.588, 22.98], [0.079, 10.431, 22.491], [1.762, 1.318, 20.733], [1.859, 3.953, 20.29], [3.581, 10.426, 22.489], [0.083, 3.925, 24.077], [7.084, 2.452, 22.685], [1.83, 2.775, 24.501], [10.332, 6.158, 16.53], [9.53, 4.258, 16.468], [5.266, 6.377, 20.65], [9.204, 3.741, 20.815], [8.834, 8.026, 24.502], [0.082, 4.067, 18.3], [5.332, 10.467, 24.446], [5.202, 7.259, 18.761], [0.084, 7.707, 22.685], [6.622, 8.587, 19.736], [2.165, 0.675, 18.319], [8.831, 10.468, 24.45], [3.459, 0.077, 20.155], [8.834, 1.339, 22.975], [3.583, 9.175, 24.074], [10.483, 0.021, 20.445], [1.832, 8.028, 24.504], [5.002, 3.524, 15.156], [9.104, 9.144, 20.217], [7.085, 10.425, 22.49], [3.582, 7.701, 22.688], [5.323, 0.668, 20.872], [8.836, 6.362, 20.863], [7.043, 7.051, 17.812], [8.38, 7.564, 19.298], [0.082, 2.459, 22.682], [1.319, 2.602, 18.933], [0.584, 3.371, 15.377], [7.084, 7.701, 22.686], [8.83, 5.217, 24.447], [2.116, 7.648, 19.334], [8.765, 0.993, 20.991], [1.626, 9.297, 20.338], [5.333, 2.775, 24.499], [3.579, 5.174, 22.494], [0.032, 5.088, 20.366], [2.98, 2.882, 17.83], [7.08, 5.175, 22.491], [3.582, 2.452, 22.686], [5.331, 5.216, 24.449], [3.581, 3.923, 24.077], [8.834, 2.776, 24.503], [1.83, 1.34, 22.972], [0.625, 3.726, 12.725], [5.333, 8.026, 24.5], [7.083, 3.923, 24.075], [1.832, 5.218, 24.456], [1.428, 7.97, 17.388], [3.626, 1.011, 16.166], [5.356, 10.378, 14.753], [7.54, 2.476, 19.297], [4.496, 1.005, 18.6], [10.007, 1.437, 18.853], [3.877, 8.755, 19.266], [5.621, 5.225, 17.757], [3.339, 0.29, 13.489], [8.657, 2.457, 17.03], [7.062, 5.574, 17.7], [8.481, 1.709, 18.345], [7.508, 5.076, 16.357], [6.299, 7.117, 14.7], [3.41, 1.375, 17.564], [9.613, 4.903, 14.396], [0.505, 4.318, 14.143], [1.729, 5.271, 14.226], [4.246, 9.958, 14.083], [5.637, 8.062, 15.582], [4.854, 7.35, 16.44], [7.841, 0.324, 18.335], [0.05, 7.323, 17.443], [5.955, 9.382, 15.522]]}, "structure_after_r2SCAN": {"cell_angstrom": [10.5, 10.5, 30.0], "elements": "Si O Si Si Si O O O O Si O O Si O O O O O Si O O Si O O Si Si O Si O Si O O O O Si O O Si O Si O O O Si Si O Si Si Si O Si O O O Si O O O O O O O O Si O O O O O Si O O O Hf Hf Hf Hf Hf Hf O Hf O Hf O O O O O Hf Hf O O O O Hf O O O Hf O O O O O Hf O O O O Hf Hf Hf Hf O O O O O O O O Hf O Hf O O O Hf O O O O Hf O O O O Hf O Hf O O Hf O O O B O O O O O B O B P O O P O P O O B O O P O", "tags": "111101100011101111100011001001100010010001111001001111000110010000110111121221211111212122211222211112121211212212112211112112211122112222221222111111111111111111111111", "positions_angstrom": [[9.657, 8.315, 12.081], [9.719, 9.903, 11.821], [5.388, 4.82, 12.133], [2.691, 7.948, 9.57], [8.864, 7.868, 6.655], [9.627, 1.96, 12.141], [2.549, 5.47, 11.536], [5.533, 2.681, 6.993], [7.373, 4.471, 6.353], [2.384, 2.802, 9.208], [3.34, 9.4, 9.324], [9.311, 4.061, 10.626], [4.966, 2.384, 13.863], [10.433, 10.126, 8.883], [8.399, 7.786, 12.976], [8.652, 1.174, 10.038], [9.513, 7.637, 10.606], [3.259, 1.616, 9.963], [8.154, 7.518, 9.71], [9.747, 3.645, 5.704], [7.304, 3.575, 8.797], [9.928, 2.061, 6.084], [5.589, 3.273, 12.601], [0.474, 8.066, 12.957], [4.35, 5.27, 9.112], [6.373, 3.944, 7.503], [2.145, 8.142, 11.057], [0.784, 9.171, 7.871], [3.167, 4.187, 8.993], [2.828, 5.93, 12.972], [3.609, 1.663, 13.248], [6.188, 0.344, 5.974], [8.029, 0.079, 7.819], [1.421, 7.861, 8.557], [10.44, 3.125, 11.311], [2.064, 2.247, 7.745], [4.922, 0.519, 8.326], [6.371, 9.58, 11.356], [10.311, 8.581, 6.734], [8.949, 4.845, 6.485], [3.718, 6.763, 9.192], [2.911, 7.505, 13.439], [9.405, 8.475, 17.151], [8.48, 4.586, 9.347], [4.096, 0.265, 9.656], [1.906, 10.106, 7.188], [2.13, 1.106, 6.612], [8.812, 0.691, 11.572], [5.07, 1.144, 6.826], [5.334, 5.141, 7.844], [6.883, 7.276, 13.042], [6.704, 5.753, 12.516], [5.092, 10.417, 10.887], [7.733, 5.957, 9.822], [7.746, 10.481, 6.213], [3.649, 1.097, 6.028], [9.071, 6.394, 5.98], [5.129, 4.974, 10.555], [5.92, 1.162, 14.416], [9.815, 1.931, 7.713], [0.899, 1.515, 5.613], [5.93, 8.402, 12.391], [9.45, 4.824, 8.042], [9.256, 0.728, 8.652], [8.181, 7.773, 8.14], [7.981, 8.925, 5.774], [4.402, 5.446, 13.379], [7.337, 0.204, 12.046], [8.751, 1.072, 5.496], [1.997, 8.54, 12.597], [7.145, 8.689, 10.234], [1.036, 2.849, 10.155], [3.428, 6.289, 18.507], [7.072, 9.317, 23.691], [5.456, 5.338, 15.487], [8.822, 6.733, 22.592], [5.319, 1.481, 22.59], [3.79, 4.978, 20.068], [5.32, 6.73, 22.593], [2.278, 10.14, 12.822], [7.286, 4.416, 20.082], [0.063, 6.937, 18.59], [7.111, 10.581, 19.949], [5.318, 3.811, 20.161], [1.818, 10.612, 24.061], [8.004, 5.347, 18.353], [0.075, 5.324, 22.113], [1.739, 6.573, 20.513], [0.071, 9.32, 23.692], [1.82, 6.731, 22.597], [0.067, 10.574, 22.108], [1.738, 1.465, 20.362], [1.853, 4.095, 19.929], [3.568, 10.569, 22.106], [0.071, 4.067, 23.694], [7.071, 2.594, 22.302], [1.818, 2.918, 24.117], [10.282, 6.32, 16.178], [9.458, 4.419, 16.201], [5.3, 6.469, 20.294], [9.145, 3.927, 20.478], [8.822, 8.168, 24.119], [0.061, 4.227, 17.995], [5.32, 10.61, 24.062], [5.203, 7.395, 18.414], [0.071, 7.85, 22.302], [6.621, 8.705, 19.365], [2.133, 0.806, 17.967], [8.818, 10.61, 24.066], [3.438, 0.201, 19.783], [8.822, 1.482, 22.592], [3.571, 9.317, 23.69], [10.464, 0.17, 20.061], [1.82, 8.171, 24.12], [4.938, 3.514, 15.064], [9.083, 9.301, 19.831], [7.072, 10.567, 22.106], [3.57, 7.843, 22.304], [5.31, 0.784, 20.494], [8.809, 6.526, 20.47], [7.04, 7.2, 17.407], [8.391, 7.723, 18.879], [0.07, 2.602, 22.299], [1.311, 2.756, 18.571], [0.578, 3.424, 15.264], [7.071, 7.844, 22.303], [8.817, 5.36, 24.064], [2.107, 7.781, 18.957], [8.745, 1.149, 20.603], [1.599, 9.436, 19.948], [5.32, 2.918, 24.116], [3.566, 5.317, 22.11], [-0.001, 5.24, 19.984], [2.972, 3.007, 17.465], [7.068, 5.318, 22.108], [3.569, 2.594, 22.303], [5.318, 5.359, 24.066], [3.569, 4.066, 23.694], [8.822, 2.918, 24.119], [1.818, 1.483, 22.588], [0.754, 3.701, 12.617], [5.321, 8.169, 24.117], [7.07, 4.066, 23.692], [1.82, 5.361, 24.073], [1.446, 8.1, 16.994], [3.559, 1.098, 15.819], [5.39, 10.411, 14.605], [7.537, 2.703, 18.904], [4.473, 1.121, 18.226], [9.984, 1.596, 18.48], [3.87, 8.881, 18.942], [5.665, 5.341, 17.528], [3.38, 0.302, 13.328], [8.63, 2.584, 16.656], [7.078, 5.73, 17.329], [8.454, 1.879, 17.992], [7.446, 5.171, 15.994], [6.298, 7.181, 14.589], [3.374, 1.491, 17.209], [9.685, 4.947, 14.132], [0.579, 4.325, 14.007], [1.808, 5.264, 14.148], [4.316, 9.976, 13.886], [5.609, 8.118, 15.421], [4.736, 7.437, 16.218], [7.796, 0.504, 17.995], [0.053, 7.498, 17.057], [5.959, 9.432, 15.406]]}, "run_times": ["melt and quench of 2 cells with the learned potential PET-MAD, 64 runs (168 atoms): 2,124 to 6,098 s each on 4 vCPUs (AMD EPYC, Intel Xeon).", "r²SCAN relaxation, 128 runs (168 atoms): 118 to 1,279 s each on 16 vCPUs (AMD EPYC, Intel Xeon).", "HSE06 single point, 4 runs (168 atoms): 417 to 1,063 s each on 16 vCPUs (AMD EPYC, Intel Xeon)."]}